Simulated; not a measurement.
{"formula": "C10H14N8O2", "space_group": "P-1", "property": "band gap", "method": {"name": "HSE06, without phonons or spin–orbit coupling, but for the values that name the coupling", "program": "dft", "known_error": ""}, "notes": ["HSE06's band edges were sought on its k-mesh, at points where the ground state's bands lie at or near their edges, and where its own levels pointed to a narrower gap. So a place that symmetry doesn't fix is usually taken from those bands, and is only rough.", "Coordinates of k are in the reciprocal axes of the conventional cell."], "values": {"band_gap_eV": 2.24, "gap_type": "indirect", "valence_top_at": "zone-boundary point k = (0, 0.5, −0.5)", "conduction_bottom_at": "zone-boundary point k = (0.5, −0.5, 0)", "least_direct_gap_eV": 2.64, "least_direct_gap_at": "near k = (−0.53, 0.39, 0.21)", "band_gap_with_spin_orbit_eV": 2.24}, "structure": {"cell": {"a": 5.927, "b": 7.199, "c": 7.406, "alpha": 103.78, "beta": 107.81, "gamma": 97.53}, "sites": [["C", "2i", 0.0346, 0.1679, 0.257], ["C", "2i", 0.0564, 0.7375, 0.4052], ["C", "2i", 0.1152, 0.6767, 0.2223], ["C", "2i", 0.1824, 0.9148, 0.7306], ["C", "2i", 0.2045, 0.2976, 0.4298], ["H", "2i", 0.074, 0.1351, 0.1213], ["H", "2i", 0.3228, 0.0204, 0.8588], ["H", "2i", 0.3815, 0.3616, 0.431], ["H", "2i", 0.3398, 0.3901, 0.0325], ["H", "2i", 0.3755, 0.7282, 0.0998], ["H", "2i", 0.4338, 0.8819, 0.3398], ["H", "2i", 0.3984, 0.5621, 0.813], ["O", "2i", 0.4678, 0.3286, 0.0947], ["N", "2i", 0.0403, 0.4712, 0.9222], ["N", "2i", 0.1598, 0.3488, 0.5981], ["N", "2i", 0.228, 0.8708, 0.5611], ["N", "2i", 0.3239, 0.7708, 0.2201]], "relaxed_in": "r²SCAN+rVV10", "starting_structure": "a measured one from the Crystallography Open Database"}, "ground_state": {"method": "r²SCAN+rVV10", "program": "dft", "energy_above_hull_meV_per_atom": 188, "band_gap_eV": 1.53, "magnetic_order": "none"}, "notes_on_the_results": {"notes": ["Spin–orbit coupling doesn't change the gap in r²SCAN on this structure, and so is taken not to change HSE06's.", "The remaining notes are on the crystal's structure and ground state.", "Its volume ends 8% smaller than in the measured structure from which it began. The calculation leaves out thermal and zero-point expansion."]}, "run_times": {"this_property": ["HSE06 single point with band energies (34 atoms, 36 k-points, bands at 7 k-points): 30 s on 16 vCPUs (AMD EPYC).", "r²SCAN single point, 2 runs (34 atoms): 5 s (36 k-points) and 7 s (160 k-points) on 16 vCPUs (AMD EPYC).", "r²SCAN single point with band energies, 3 runs (34 atoms, 36 k-points): from 7 s (bands at 30 k-points) to 11 s (bands at 156 k-points) on 16 vCPUs (AMD EPYC), summing to 27 s.", "r²SCAN+SOC single point with band energies (34 atoms, 36 k-points, with a search for the band edges over many further k-points): 15 s on 16 vCPUs (AMD EPYC).", "Together these used 22 vCPU-minutes.", "Of these, the runs added for a study of the band edges with spin–orbit coupling (methods run: r²SCAN, r²SCAN+SOC) used 14 vCPU-minutes.", "A calculation may also rest on runs that weren't added for it."]}}